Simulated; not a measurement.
{"formula": "AgVF5", "space_group": "C2/c", "property": "surface energy and band edges", "of": {"face": "(1 1 0)", "termination": "Ag, with F at 0.97 Å beneath it as cut"}, "method": {"name": "r²SCAN+U (U = 1 eV on V) on a slab", "program": "dft"}, "notes": ["The cut isn't flat, but goes round some atoms.", "In the slab, the orbitals that have a U started from the crystal's own filling. The free atoms were slightly shaken. The outer ions' other fillings weren't searched, and one may lie lower.", "The slab is bare and stoichiometric. A learned potential (PET-OMat) chose its cut and starting positions, from which r²SCAN+U relaxed it, with its middle held.", "The remaining notes are on the crystal's structure and ground state.", "In our tests on five chlorides and bromides, the gap in r²SCAN with a U was up to 1.5 eV too narrow. We have tested no fluoride, whose gap may be several eV too narrow.", "r²SCAN+U can choose the wrong magnetic order, or give one to a crystal that really has none.", "A U can give moments to a compound with one d electron that really has none, as it does the metal SrVO₃, and VO₂, whose ions really pair."], "caution": "Some of these results are doubtful; see the notes after them.", "values": {"surface_energy_J_per_m2": null, "ionisation_energy_eV": null, "electron_affinity_eV": null}, "structure": {"cell": {"a": 8.879, "b": 6.523, "c": 7.658, "beta": 112.26}, "sites": [["Ag", "4e", 0, 0.5201, 0.25], ["V", "4a", 0, 0, 0], ["F", "4e", 0, 0.9609, 0.25], ["F", "8f", 0.0529, 0.2764, 0.5018], ["F", "8f", 0.2089, 0.0678, 0.0999]], "relaxed_in": "r²SCAN+U (U = 1 eV on V)", "starting_structure": "a calculated one from the Open Quantum Materials Database", "slab": {"atoms": 42, "thickness_A": 15.3, "surface_cell": {"a": 5.51, "b": 7.66, "gamma": 72.2}}}, "ground_state": {"method": "r²SCAN+U", "program": "dft", "energy_above_hull_meV_per_atom": 0, "magnetic_order": "antiferromagnetic", "kind_of_order_is_decided_in_this_method": false}, "notes_on_the_results": {"notes": ["More than 3.5 Å below the face, neighbouring atoms move 0.6 Å against each other as the slab relaxes, so it may no longer be a piece of this crystal. So its figures are unreliable, and none is given as a value.", "The cut breaks 14.9 Ag–F (2.42 to 2.50 Å) bonds per nm², besides 5.0 Ag–F (2.88 Å) contacts, for the two new faces together.", "The remaining notes are on the crystal's structure and ground state.", "The magnetic order is undecided, since the lowest states are too close to rank with confidence.", "The gap depends on the order: in r²SCAN+U and on the same k-points, another state, with a net moment of 1.0 μB per formula unit, has a gap that is 0.19 eV narrower."], "on_the_method": {"known_error": "None applies, since it gives no value."}}, "run_times": {"this_property": ["The learned potential PET-OMat, first guess at the structure, which DFT may not use (14 atoms): 9 s on 4 vCPUs (Intel Xeon).", "The learned potential PET-OMat, screening and relaxations of candidate slabs, 4 runs: from 2.6 min (at most 96 atoms, 1 face) to 8.5 min (at most 96 atoms, 14 faces) on 16 vCPUs (Intel Xeon), summing to 18 min.", "r²SCAN+U relaxation in a fixed cell, 7 runs (spin-polarised): from 44 s (14 atoms, 180 k-points, 5 steps) to 36 min (126 atoms, 8 k-points, cell with vacuum, 24 steps) on 16 vCPUs (AMD EPYC), summing to 64 min.", "r²SCAN+U single point, 7 runs (spin-polarised): from 16 s (14 atoms, 180 k-points) to 4.5 min (126 atoms, 10 k-points, cell with vacuum) on 16 vCPUs (AMD EPYC), summing to 10 min.", "r²SCAN+U single point with band energies, 2 runs (spin-polarised): 13 s (14 atoms, 128 k-points, bands at 1 k-point) and 9.7 min (126 atoms, 10 k-points, bands at 17 k-points, cell with vacuum) on 16 vCPUs (AMD EPYC).", "r²SCAN+U single point with band energies (14 atoms, 45 k-points, bands at 1 k-point, spin-polarised): 19 s on 4 vCPUs (Intel Xeon).", "HSE06 single point with band energies (14 atoms, 45 k-points, bands at 4 k-points, spin-polarised): 54 s on 16 vCPUs (AMD EPYC).", "Together these used 27 vCPU-hours.", "These runs were for 3 cuts of its faces together."]}}